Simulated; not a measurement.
{"formula": "Mg2CdZnO4", "space_group": "I-42m", "property": "point defect", "of": {"defect": "In on Cd's site"}, "method": {"name": "r²SCAN supercell at one k-point, searched from several starting structures in PBEsol, corrected for its size, and set against HSE06's band edges", "program": "VASP 6.6.1, with our DFT code for the band edges and the permittivity, and pydefect 0.10.1 for the correction"}, "notes": ["Charges from +1 to −1 were calculated, in a supercell of 80 atoms whose images lie 10.4 Å apart. There, at one mean-value k-point, away from Γ, VASP relaxed nine defect structures with PBEsol, and then, with r²SCAN, the best at each charge that the defect held. A relaxation stops, often at its first step in the second functional, once it is predicted to gain under 4 meV more in the first or 8 meV in the second, and that gain is counted. One that runs out of steps may have up to 50 meV left. The size correction (after Kumagai and Oba) uses a static permittivity of 7.2 to 7.5 by axis.", "The remaining notes are on the crystal's structure and ground state.", "The gap of an oxide of Zn, Cd, In or tetravalent Sn in r²SCAN is often half the real one."], "caution": "Some of these results are doubtful; see the notes after them.", "values": {"host_band_gap_eV": 2.99, "stable_charges": [1, 0], "further_charges_may_be_stable": true, "transition_levels": [{"charges": "+1/0", "above_valence_band_eV": 2.92, "below_conduction_band_eV": 0.07, "kind": "shallow donor"}], "formation_energy_with_fermi_level_at_valence_band_top_eV": {"+1": -2.28, "0": 0.64}, "formation_energy_with_fermi_level_in_mid_gap_eV": -0.78, "growth_for_these_energies": {"favours_the_defect": "most", "chemical_potentials_from_elements_at_0_K_eV": {"In": -0.92, "Cd": 0.0}, "in_equilibrium_with": ["the phases into which the crystal would decompose, in its place", "elemental Cd", "solid CdO from the Materials Project", "solid CdIn₂O₄ from the Materials Project"]}}, "structure": {"cell": {"a": 4.707, "c": 9.241}, "sites": [["Mg", "4d", 0, 0.5, 0.25], ["Cd", "2a", 0, 0, 0], ["Zn", "2b", 0, 0, 0.5], ["O", "8i", 0.2304, 0.2304, 0.3649]], "relaxed_in": "r²SCAN", "starting_structure": "a calculated one from the Alexandria database"}, "ground_state": {"method": "r²SCAN", "program": "our DFT code", "energy_above_hull_meV_per_atom": 99, "magnetic_order": "none"}, "notes_on_the_results": {"notes": ["Aligned by the mean electrostatic potential, HSE06's valence-band top lies 0.83 eV below r²SCAN's, and its conduction-band bottom 0.26 eV above r²SCAN's, whose gap is 1.90 eV with the supercell's settings. Unless it is said below, a deep level stays put while those edges move, so its depth changes by that edge's shift.", "The level (+1/0) is shallow: no deeper state of its electron was found by a search that began in PBEsol, and a hydrogen-like model with a calculated band mass of 0.28 free-electron masses binds it by roughly 0.071 eV.", "At a charge of +1, it has 4 O at 2.08 Å, where Cd had 4 O at 2.19 Å.", "These energies put the crystal 99 meV per atom above its competing phases of other formulas, so it is taken as level with them, which narrows the chemical potentials' range or fixes them.", "At a charge of −1 the extra electrons spread widely from each of the search's usual starting structures that settled in PBEsol, whose conduction band lies too low. So three distorted starting structures were relaxed again at a k-point where that band lies 1.02 eV higher. None gave a settled structure with those electrons localised in the gap. A DX centre isn't ruled out.", "O₂ is taken as no richer than at 1000 K and 1 bar, and all else is at 0 K. With the Fermi level less than 2.28 eV above the valence-band top its energy is below zero, so it would form until it had pushed the Fermi level back. No growth is in equilibrium with so unstable a crystal. Its own atoms' chemical potentials are on average 0.10 eV higher than those that are used, and one element's may be many times that, which would shift the formation energies, but not the levels.", "Only the nearest neighbours are listed, so longer bonds may be left out. HSE06 often makes so wide a gap too narrow, by a few tenths of an eV or, in the widest, by over 2 eV, so levels may lie further from one edge or both than is given, and one just inside the true gap may be missed. The edges' error also passes into the formation energies of charged states, and of those with a shallow or localised carrier."], "on_the_method": {"known_error": "Twenty donors' levels were 0.15 eV from measured ones on average, but the seven deeper than 0.1 eV were 0.4 off and the worst 1.4; formation energies were 0.5 eV off for Schottky and Frenkel pairs, nearly all in halides, and a like calculation of neutral oxygen vacancies was 0.8 eV off."}}, "run_times": {"this_property": ["Our DFT code, r²SCAN single point (8 atoms, 5×5×5 k-mesh): 4 s on 4 vCPUs (AMD EPYC 9R45).", "Our DFT code, HSE06 single point with band energies (8 atoms, 5×5×5 k-mesh, bands at 1 k-point): 26 s on 16 vCPUs (Intel Xeon).", "Our DFT code, r²SCAN single point with band energies (8 atoms, 6×6×6 k-mesh, bands at 4 k-points): 7 s on 4 vCPUs (Intel Xeon).", "Our DFT code, r²SCAN DFPT Γ-point phonons, permittivity and Born charges with their ground state (8 atoms, 128 k-points, further k-points of its own for the field's response): 39 s on 4 vCPUs (AMD EPYC).", "pydefect, finite-size charge corrections, 8 runs: 2 to 3 s each on 4 vCPUs (AMD EPYC), summing to 23 s.", "Its runs, timed or not, include those on the perfect crystal, and any on an element, but not those behind its hull of competing phases."]}}